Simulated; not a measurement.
{"formula": "Mn3Sn", "space_group": "P6_3/mmc", "property": "relaxed structure and ground state", "method": {"name": "revPBE+D3", "program": "dft", "in_general": "The crystal is relaxed with density functional theory in a plane-wave PAW code, using revPBE+D3, with spin. That is revPBE, a GGA functional, with the D3(BJ) correction for dispersion forces. DFT starts from a learned potential's guess (PET-MAD or PET-OMat) where that lies near the starting structure, and from the starting structure too where the guess goes far. A few collinear magnetic orders are tried wherever a moment survives, and the relaxation keeps the starting symmetry unless such an order lowers it. All this is at 0 K, for perfectly ordered crystals, without zero-point energy, spin–orbit coupling or a Hubbard U.", "caveats": ["Real crystals have a little extra Mn on the Sn sites. This is the ideal Mn₃Sn."]}, "caution": "Some of these results are doubtful; see the notes after them.", "values": {"volume_Å3_per_atom": 13.76, "density_g_per_cm3": 8.55, "formation_energy_eV_per_atom": 0.023, "band_gap_eV": 0.0, "magnetic_order": "antiferromagnetic", "net_spin_moment_μB_per_formula_unit": 0.0, "largest_atomic_spin_moment_μB": 2.47}, "structure": {"cell": {"a": 5.414, "c": 4.338}, "sites": [["Mn", "6h", 0.8443, 0.6886, 0.25], ["Sn", "2c", "1/3", "2/3", 0.25]], "relaxed_in": "revPBE+D3", "starting_structure": "a measured one from the Crystallography Open Database", "before_relaxation": {"space_group": "P6_3/mmc", "cell": {"a": 5.67, "c": 4.53}, "sites": [["Mn", "6h", 0.833, 0.666, 0.25], ["Sn", "2c", "1/3", "2/3", 0.25]]}}, "measured": ["Measured at an unlisted temperature: a = 5.670 Å and c = 4.530 Å (Transactions of the Metallurgical Society of AIME 242, 1661, 1968; COD 1522909). The relaxed volume is 12.7% smaller. In the measured cell, the relaxed fractional coordinates put every atom within 0.12 Å of its measured place."], "notes_on_the_results": {"notes": ["Relaxed Mn₃Sn: space group P6_3/mmc, 8 atoms in the primitive cell, 13.76 Å³ per atom, 8.55 g/cm³", "Neighbours: Mn has 8 Mn (2 at 2.53, 4 at 2.61 and 2 at 2.89 Å) and 4 Sn (2 at 2.71 and 2 at 2.73 Å) [anticuboctahedron]. Sn has 12 Mn (6 at 2.71 and 6 at 2.73 Å) [anticuboctahedron]. The shortest Sn–Sn distance is 3.80 Å.", "DFT ends in this structure both from the starting structure and from a learned potential's guess.", "Formation energy: 0.023 eV per atom, from antiferromagnetic γ-Mn (space group I4/mmm, not its usual form) and white Sn (space group I4_1/amd; revPBE+D3 puts this form 96 meV per atom lower than grey Sn).", "Magnetism: antiferromagnetic, with no net moment. Spins are parallel out to 2.53 Å, and opposed in all of the Mn–Mn pairs at 2.61 Å and in 2/3 at 2.89 Å. The moments within atomic spheres, whose radii are about 0.4 of each atom's shortest bond and so grow with it, are Mn ±2.47 and ±2.22 μB.", "This is the lowest state found from 28 collinear starts. On one structure close to the final one, rougher runs with fewer k-points give the states these energies in meV per Mn, by the share of Mn–Mn pairs that are opposed: this order (none at 2.53 Å, all at 2.61 Å and 2/3 at 2.89 Å), −61; none at 2.53 Å, all at 2.61 Å and none at 2.89 Å, −51; 2/3 at 2.53 Å, 2/3 at 2.61 Å and 2/3 at 2.89 Å, −43; none at 2.53 Å, half at 2.61 Å and none at 2.89 Å, −25; parallel (1.8 μB on Mn), 0. With each relaxed and with the full k-points, this state lies 45 meV per Mn below parallel spins. The list leaves out further states, from −6.9 up.", "By our own fit to the orders' energies, the couplings compete. So a non-collinear order, which this search leaves out, may be lower.", "This order strains the crystal by up to 0.3% and shifts atoms by up to 0.03 Å, which is averaged out in the structure above.", "Band gap (revPBE+D3): none, as the valence and conduction bands overlap, by at least 0.15 eV. The density of states at the Fermi level, averaged over about 0.1 eV, is 0.25 per eV per atom."], "on_the_method": {"caveats": ["By our own fit to the orders' energies, the couplings compete. So a non-collinear order, which this search leaves out, may be lower."]}}, "run_times": {"this_calculation": ["revPBE+D3 single point, 39 runs: from 9 s (8 atoms, 80 k-points, spin-polarised) to 3.9 min (8 atoms, 384 k-points, spin-polarised, light settings) on 4 vCPUs (Intel Xeon), summing to 48 min.", "revPBE+D3 single point, 2 runs (spin-polarised): 32 s (8 atoms, 1,200 k-points) and 78 s (16 atoms, 600 k-points) on 16 vCPUs (Intel Xeon).", "revPBE+D3 relaxation, 4 runs (8 atoms, spin-polarised): from 70 s (150 k-points, 8 steps) to 3.6 min (441 k-points, 6 steps) on 4 vCPUs (Intel Xeon), summing to 7.6 min.", "revPBE+D3 relaxation, 3 runs (spin-polarised): from 43 s (8 atoms, 441 k-points, 6 steps) to 5.2 min (16 atoms, 180 k-points, 8 steps) on 16 vCPUs (Intel Xeon), summing to 6.8 min.", "revPBE+D3 single point with band energies, 3 runs (16 atoms, 600 k-points, spin-polarised): from 50 s (bands at 6 k-points) to 3.9 min (bands at 10 k-points) on 16 vCPUs, summing to 7.0 min.", "s-dftd3, D3 dispersion energies at several volumes (8 atoms): 1 s on 4 vCPUs (AMD EPYC).", "Together these used 7.9 vCPU-hours."]}}